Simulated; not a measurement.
{"formula": "GaAl3O6", "space_group": "R-3", "property": "doping limits", "method": {"name": "r²SCAN supercells of the charged native defects, at one k-point, corrected for their size, and set against HSE06's band edges", "program": "VASP 6.6.1, with our DFT code for the band edges and the permittivity, and pydefect 0.10.1 for the correction", "known_error": "Where two crystals' limits differed by 0.75 eV or more, the one with the lower value had reached the higher measured carrier density in 26 of 26 p-type pairs, mostly against three oxides, and 36 of 47 n-type ones, and in wide gaps the limits can be too hopeful by 0.7 eV or more."}, "notes": ["The limits are from vacancies of Ga, Al and O; interstitial Ga, Al and O; the antisites O on Ga, O on Al, Ga on O, Al on O and Ga on Al. Net charges are in brackets, with any spin. With its electrons paired, each is taken at its usual charges, or, if it has none, at growing charges of both signs, up to one that is too great for it, and beyond 4 only as far as its ions' full charges lead. Unpaired electrons are tried where one of those states has a level for them. A listed state needn't be the defect's stable one anywhere in the gap, and at a high charge may include carriers that the host traps beside it. The supercell has 80 atoms, and its images lie 9.6 Å apart. There, at one mean-value k-point, away from Γ, VASP relaxed 128 defect structures with PBEsol, and then, with r²SCAN, each defect's best at each charge that it held. A relaxation stops, often at its first step in the second functional, once it is predicted to gain under 4 meV more in the first or 8 meV in the second, and that gain is counted. One that runs out of steps may have up to 50 meV left. The size correction (after Kumagai and Oba) uses a static permittivity of 10.0 to 12.8 by axis.", "A limit is the Fermi level at which the first of these native defects costs nothing, and says nothing of whether a dopant dissolves or is shallow.", "The remaining notes are on the crystal's structure and ground state.", "The gap in r²SCAN is typically 20 to 30% too narrow, by our tests."], "caution": "Some of these results are doubtful; see the notes after them.", "structure": {"cell": {"a": 4.816, "c": 26.233}, "sites": [["Ga", "6c", 0, 0, 0.0722], ["Al", "6c", 0, 0, 0.1751], ["Al", "6c", 0, 0, 0.3246], ["Al", "6c", 0, 0, 0.4272], ["O", "18f", 0.0011, 0.3114, 0.1259], ["O", "18f", 0.0115, 0.7051, 0.3746]], "relaxed_in": "r²SCAN", "starting_structure": "an ordered model of a disordered alloy, made by putting other elements into a structure from the Materials Project or the Crystallography Open Database and relaxing it with the learned potential PET-OMat"}, "values": {"host_band_gap_eV": 6.88, "p_type_limit_above_valence_band_eV": 1.07, "n_type_limit_below_conduction_band_eV": 1.59, "growth_for_these_limits": "the best for each doping"}, "ground_state": {"method": "r²SCAN", "program": "our DFT code", "energy_above_hull_meV_per_atom": 13, "magnetic_order": "none"}, "notes_on_the_results": {"notes": ["Aligned by the mean electrostatic potential, HSE06's valence-band top lies 0.87 eV below r²SCAN's, and its conduction-band bottom 0.18 eV above r²SCAN's, whose gap is 5.83 eV with the supercell's settings. The chemical potentials are bounded by the crystal's competing phases, calculated in our DFT code with r²SCAN at 0 K, and by O₂ at 1000 K and 1 bar, with free energies from CODATA and the NIST-JANAF tables. Any lower form of its own formula is ignored. These energies put the crystal 13 meV per atom above its competing phases of other formulas, which is within the functional's error, so it is taken as level with them, which narrows the chemical potentials' range or fixes them.", "p-type limit: 1.07 eV, counted from the valence-band top into the gap. With the Fermi level there, interstitial Al (3+) costs nothing. This is with chemical potentials, counted from the elements at 0 K, of −3.57 eV for Ga, −6.62 eV for Al and −1.10 eV for O, in equilibrium with O₂ gas at 1000 K and 1 bar, solid Al₂O₃ from the Materials Project and solid Ga₂O₃ from the Materials Project.", "In that growth, with the Fermi level at the valence-band top, the formation energies, in the order in which the donors would pin it, are −3.21 eV for interstitial Al (3+), −1.64 eV for the O vacancy (2+), −2.37 eV for interstitial Ga (3+), −1.75 eV for Al on O (5+), −1.06 eV for Ga on O (5+), 0.07 eV for Al on O (4+, spin 1/2), 0.30 eV for Ga on O (4+, spin 1/2), 1.80 eV for Ga on O (3+), 2.04 eV for Al on O (3+), 3.68 eV for interstitial Ga (2+, spin 1/2), 1.96 eV for the O vacancy (+, spin 1/2), 5.59 eV for O on Ga (2+, spin 1/2), 6.03 eV for Ga on O (2+, spin 1/2), 6.40 eV for O on Al (2+, spin 1/2), 7.27 eV for Al on O (2+, spin 1/2), 6.29 eV for O on Al (+, spin 1), 6.36 eV for O on Ga (+, spin 1), 8.55 eV for interstitial Ga (+), 10.43 eV for Ga on O (+) and 12.78 eV for Al on O (+). Where a defect costs more at a greater charge, by these energies it never takes that charge with the Fermi level in the gap. Interstitial Al (3+) has 6 O at 1.86 Å.", "n-type limit: 1.59 eV, counted from the conduction-band bottom into the gap. With the Fermi level there, the Ga vacancy (3−) costs nothing. This is with chemical potentials, counted from the elements at 0 K, of −0.18 eV for Ga, −3.23 eV for Al and −3.36 eV for O, in equilibrium with solid Al₂O₃ from the Materials Project, solid Ga₂O₃ from the Materials Project and solid GaO from our own calculations. The limit depends on how stable solid GaO really is, for which only a predicted structure was used.", "In that growth, with the Fermi level at the conduction-band bottom, the formation energies, in the order in which the acceptors would pin it, are −4.78 eV for the Ga vacancy (3−), −4.70 eV for the Al vacancy (3−), −1.26 eV for O on Al (5−), −0.45 eV for the Ga vacancy (2−, spin 1/2), −0.41 eV for the Al vacancy (2−, spin 1/2), −0.73 eV for O on Ga (5−), 0.63 eV for O on Ga (4−, spin 1/2), 0.65 eV for O on Al (4−, spin 1/2), 1.20 eV for interstitial O (2−), 1.88 eV for O on Al (3−), 1.99 eV for O on Ga (3−), 2.14 eV for Ga on Al (2−), 1.10 eV for Ga on Al (−, spin 1/2), 4.34 eV for O on Ga (2−, spin 1/2), 4.39 eV for O on Al (2−, spin 1/2), 8.32 eV for Ga on O (3−), 13.74 eV for Al on O (4−, spin 1/2), 12.76 eV for Al on O (3−), 8.56 eV for Ga on O (2−, spin 1/2), 4.29 eV for interstitial O (−, spin 1/2), 12.60 eV for Al on O (2−, spin 1/2), 8.23 eV for O on Al (−), 8.31 eV for O on Ga (−), 9.45 eV for Ga on O (−) and 12.83 eV for Al on O (−). Where a defect costs more at a greater charge, by these energies it never takes that charge with the Fermi level in the gap. Around the Ga vacancy (3−), its 6 nearest O (at first 1.91 to 2.06 Å away) move about 0.1 Å outwards.", "HSE06 often falls short in a gap this wide. DD-RSH-CAM, a hybrid whose exact exchange follows the crystal's screening in r²SCAN, puts the band edges 8.7 eV apart, by our DFT code and without spin–orbit coupling. In oxides that is often 0.5 eV or more too wide. With its edges in place of HSE06's, the same defects would give a p-type limit of 2.41 eV and an n-type limit of 2.09 eV. In our tests on four oxides and nitrides, published n-type limits lay within about 0.2 eV of DD-RSH-CAM's, and three p-type ones between the two hybrids'.", "O on Ga (3+) and O on Al (3+) are left out, since each doesn't hold that charge here, and takes electrons from the valence band or from distant atoms. Whether a defect holds a charge was tested only in PBEsol or r²SCAN, so a state that is left out might be held with the Fermi level between r²SCAN's band edge and HSE06's. A hole or an electron in a wide orbital that is made of a band's own states is taken to move with that band's edge from r²SCAN to HSE06. The formation energies above include that change, which is 0.87 eV for O on Al (2+, spin 1/2), 0.36 eV for Ga on Al (2−) and 0.18 eV for Ga on Al (−, spin 1/2)."]}, "run_times": {"this_property": ["Our DFT code, r²SCAN single point (20 atoms, 50 k-points): 4 s on 4 vCPUs (AMD EPYC 9R45).", "Our DFT code, HSE06 single point with band energies (20 atoms, 32 k-points, bands at 1 k-point): 32 s on 16 vCPUs (AMD EPYC).", "Our DFT code, r²SCAN single point with band energies (20 atoms, 108 k-points, bands at 4 k-points): 10 s on 4 vCPUs (AMD EPYC).", "Our DFT code, r²SCAN DFPT Γ-point phonons, permittivity and Born charges with their ground state (20 atoms, 50 k-points, 50-point k-mesh for the density and further k-points of its own for the field's response): 23 s on 16 vCPUs (AMD EPYC).", "pydefect, finite-size charge corrections, 176 runs: 1 to 3 s each on 4 vCPUs, summing to 6.3 min.", "Our DFT code, r²SCAN DFPT permittivity and Born charges with their ground state (20 atoms, 50 k-points, 50-point k-mesh for the density and further k-points of its own for the field's response): 8 s on 16 vCPUs (AMD EPYC).", "Our DFT code, RPA@r²SCAN dielectric matrix at one q-point with its ground state (20 atoms, 4 k-points, 733 empty bands, 150 eV screening cutoff): 6 s on 16 vCPUs (AMD EPYC).", "Our DFT code, DD-RSH-CAM single point (20 atoms, 32 k-points): 18 s on 16 vCPUs (AMD EPYC).", "Our DFT code, DD-RSH-CAM's screened stand-in single point with band energies (20 atoms, 32 k-points, bands at 1 k-point): 27 s on 16 vCPUs (AMD EPYC).", "Its runs, timed or not, include those on the perfect crystal, and any on an element, but not those behind its hull of competing phases."]}}